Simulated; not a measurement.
{"series": "Core-level shifts of the host's atoms around an interstitial guest in zinc-blende GaAs", "what_changes": "the guest and the charge, and with them at times the shape or the kind of site", "about": "These values are gathered from the members' own records, and the series may have further members that aren't given here. A pair of members is compared in the methods that have both. The methods disagree on it if two put it in opposite orders, each by more than any stated margin, and it's otherwise too close to tell if one is within that margin. Signs are counted likewise. A percentage is null where the mean size is within the margin. Agreement between methods doesn't show that they're right.", "quantities": [{"quantity": "the Ga 2p shift of the defect's own Ga, or else of the one whose bonds it changes most, or if our count of bonds finds none, of the one within 5.5 Å that has the largest initial-state shift, against its own site in the perfect crystal (or, if it's on none, the mean of the sites), in eV", "methods_and_checks": ["Each is a ΔSCF shift in VASP, with a whole core hole, on r²SCAN's structure in a cell of 216 sites, and is positive for a higher binding energy. A small v is a vacancy. This method missed its lab check: r²SCAN's shifts of hosts' atoms were a mean 56% off those measured for the same bonds at surfaces, at interfaces and in films, mostly too large at charged defects and too small at neutral ones, and its shifts of guests were 89% off. That of Si–H in silicon had the wrong sign, and no metal's line was checked. With one k-point, atoms that should be alike beside a deep defect in silicon can differ in their places and shifts, and the most shifted of them is the one given. This host's narrow gap probably gives it the same error."], "members": [{"member": "Ag_i(+1)", "note": "The Ga is on or near a site of its own, 2.6 Å from the nearest part of the defect, and has 4 As at 2.40 to 2.54 Å and 1 Ag at 2.62 Å.", "r²SCAN": 0.41, "HSE06": 0.43, "PBEsol": 0.37}, {"member": "Au_i(+1)", "note": "The Ga is on or near a site of its own, 2.5 Å from the nearest part of the defect, and has 4 As at 2.40 to 2.68 Å and 1 Au at 2.54 Å.", "r²SCAN": 0.37, "HSE06": 0.39, "PBEsol": 0.33}, {"member": "Cu_i(+1)", "note": "The Ga is on or near a site of its own, 2.9 Å from the nearest part of the defect, and has 4 As at 2.44 to 2.50 Å and 1 Cu at 2.87 Å. It was chosen for its initial-state shift.", "r²SCAN": 0.29, "HSE06": 0.3, "PBEsol": 0.26}, {"member": "H_i(+1)", "note": "The Ga is on or near a site of its own, 1.9 Å from the nearest part of the defect, and has 1 H at 1.87 Å and 3 As at 2.40 Å.", "r²SCAN": 0.76, "HSE06": 0.8, "PBEsol": 0.68}, {"member": "H_i(-1)", "note": "The Ga is on or near a site of its own, 1.7 Å from the nearest part of the defect, and has 1 H at 1.66 Å and 4 As at 2.44 to 2.91 Å.", "r²SCAN": -0.74, "HSE06": -0.74, "PBEsol": -0.68}, {"member": "Ir_i(-1)", "note": "The Ga is on or near a site of its own, 2.4 Å from the nearest part of the defect, and has 1 Ir at 2.38 Å and 4 As at 2.38 to 2.79 Å.", "r²SCAN": -0.62, "HSE06": -0.62, "PBEsol": -0.57}, {"member": "Li_i(+1)", "note": "The Ga is on or near a site of its own, 2.9 Å from the nearest part of the defect, and has 4 As at 2.44 to 2.50 Å and 1 Li at 2.89 Å. It was chosen for its initial-state shift.", "r²SCAN": 0.32, "HSE06": 0.33, "PBEsol": 0.3}, {"member": "Mo_i(0)", "note": "The Ga is on or near a site of its own, 2.6 Å from the nearest part of the defect, and has 4 As at 2.41 to 2.50 Å and 1 Mo at 2.56 Å.", "r²SCAN": -0.18, "HSE06": -0.17, "PBEsol": -0.17}, {"member": "N_i(+1)", "note": "The Ga is on or near a site of its own, 1.9 Å from the nearest part of the defect, and has 1 N at 1.87 Å and 2 As at 2.35 to 2.36 Å.", "r²SCAN": 0.57, "HSE06": 0.59, "PBEsol": 0.48}, {"member": "N_i(-1)", "note": "The Ga is on or near a site of its own, 1.9 Å from the nearest part of the defect, and has 1 N at 1.91 Å and 4 As at 2.42 to 2.69 Å.", "r²SCAN": -0.5, "HSE06": -0.52, "PBEsol": -0.47}, {"member": "Ni_i(0)", "note": "The Ga is on or near a site of its own, 2.4 Å from the nearest part of the defect, and has 1 Ni at 2.42 Å and 4 As at 2.44 to 2.52 Å.", "r²SCAN": -0.14, "HSE06": -0.14, "PBEsol": -0.12}, {"member": "O_i(-2)", "note": "The Ga is on or near a site of its own, 2.1 Å from the nearest part of the defect, and has 1 O at 2.06 Å and 4 As at 2.45 to 2.70 Å.", "r²SCAN": -0.77, "HSE06": -0.78, "PBEsol": -0.73}, {"member": "O_i(0)", "note": "The Ga is on or near a site of its own, 1.8 Å from the nearest part of the defect, and has 1 O at 1.83 Å and 3 As at 2.42 to 2.43 Å. r²SCAN gives the Ga with one O at GaAs's neutral interstitial O a 2p shift of −0.21 eV, but the 3d shifts measured at oxidised GaAs have the other sign, at +0.45 and +1.0 eV (Landgren 1984, 10.1116/1.582823). That isn't in the lab check's score, as the number of O on those Ga is unsure.", "r²SCAN": -0.21, "HSE06": -0.23, "PBEsol": -0.21}, {"member": "Pt_i(0)", "note": "The Ga is on or near a site of its own, 2.5 Å from the nearest part of the defect, and has 4 As at 2.41 to 2.64 Å and 1 Pt at 2.46 Å.", "r²SCAN": -0.14, "HSE06": -0.12, "PBEsol": -0.13}, {"member": "Rh_i(-1)", "note": "The Ga is on or near a site of its own, 2.5 Å from the nearest part of the defect, and has 4 As at 2.45 to 2.56 Å and 1 Rh at 2.47 Å.", "r²SCAN": -0.64, "HSE06": -0.64, "PBEsol": -0.57}, {"member": "Ru_i(+2)", "note": "The Ga is on or near a site of its own, 2.6 Å from the nearest part of the defect, and has 4 As at 2.40 to 2.50 Å and 1 Ru at 2.61 Å.", "r²SCAN": 0.62, "HSE06": 0.69, "PBEsol": 0.54}, {"member": "W_i(0)", "note": "The Ga is on or near a site of its own, 2.6 Å from the nearest part of the defect, and has 4 As at 2.41 to 2.50 Å and 1 W at 2.56 Å.", "r²SCAN": -0.2, "HSE06": -0.19, "PBEsol": -0.18}], "agreement": {"margin": 0.1, "all methods": {"on_each_member's_sign": {"agree": 17, "disagree": 0}, "on_each_pair's_order": {"agree": 115, "disagree": 0, "too_close_to_tell": 21}}, "HSE06 against r²SCAN": {"on_each_member's_sign": {"agree": 17, "disagree": 0}, "on_each_pair's_order": {"agree": 116, "disagree": 0, "too_close_to_tell": 20}, "mean_difference": 0.0106, "mean_absolute_difference_as_percent_of_the_mean_size": 3.7, "mean_absolute_difference_in_changes_between_members_as_percent_of_their_mean_size": 3.9}, "PBEsol against r²SCAN": {"on_each_member's_sign": {"agree": 17, "disagree": 0}, "on_each_pair's_order": {"agree": 115, "disagree": 0, "too_close_to_tell": 21}, "mean_difference": -0.00412, "mean_absolute_difference_as_percent_of_the_mean_size": 9.2, "mean_absolute_difference_in_changes_between_members_as_percent_of_their_mean_size": 9.8}}}, {"quantity": "the As 3d shift of any As that is bonded to H, or else of the defect's own As, or else of the one whose bonds it changes most, or if our count of bonds finds none, of the one within 5.5 Å that has the largest initial-state shift, against its own site in the perfect crystal (or, if it's on none, the mean of the sites), in eV", "methods_and_checks": ["Each is a ΔSCF shift in VASP, with a whole core hole, on r²SCAN's structure in a cell of 216 sites, and is positive for a higher binding energy. A small v is a vacancy. This method missed its lab check: r²SCAN's shifts of hosts' atoms were a mean 56% off those measured for the same bonds at surfaces, at interfaces and in films, mostly too large at charged defects and too small at neutral ones, and its shifts of guests were 89% off. That of Si–H in silicon had the wrong sign, and no metal's line was checked. This PAW file for As freezes the shallow 3d shell that holds the hole, which can put its shifts off, above all beside O or F. With one k-point, atoms that should be alike beside a deep defect in silicon can differ in their places and shifts, and the most shifted of them is the one given. This host's narrow gap probably gives it the same error."], "members": [{"member": "Ag_i(+1)", "note": "The As is on or near a site of its own, 2.9 Å from the nearest part of the defect, and has 4 Ga at 2.46 to 2.54 Å and 1 Ag at 2.88 Å.", "r²SCAN": 0.25, "HSE06": 0.26, "PBEsol": 0.24}, {"member": "Au_i(+1)", "note": "The As is on or near a site of its own, 2.5 Å from the nearest part of the defect, and has 4 Ga at 2.45 to 2.67 Å and 1 Au at 2.55 Å.", "r²SCAN": 0.27, "HSE06": 0.28, "PBEsol": 0.25}, {"member": "Cu_i(+1)", "note": "The As is on or near a site of its own, 2.5 Å from the nearest part of the defect, and has 1 Cu at 2.50 Å and 4 Ga at 2.50 Å.", "r²SCAN": 0.32, "HSE06": 0.33, "PBEsol": 0.3}, {"member": "H_i(+1)", "note": "The As is on or near a site of its own, 1.5 Å from the nearest part of the defect, and has 1 H at 1.53 Å and 3 Ga at 2.47 Å.", "r²SCAN": 0.9, "HSE06": 0.94, "PBEsol": 0.78}, {"member": "H_i(-1)", "note": "The As is on or near a site of its own, 4.6 Å from the nearest part of the defect, and has 4 Ga at 2.44 to 2.91 Å.", "r²SCAN": -0.68, "HSE06": -0.7, "PBEsol": -0.62}, {"member": "Ir_i(-1)", "note": "The As is on or near a site of its own, 2.5 Å from the nearest part of the defect, and has 4 Ga at 2.41 to 2.79 Å and 1 Ir at 2.48 Å.", "r²SCAN": -0.44, "HSE06": -0.45, "PBEsol": -0.4}, {"member": "Li_i(+1)", "note": "The As is on or near a site of its own, 2.5 Å from the nearest part of the defect, and has 4 Ga at 2.48 to 2.50 Å and 1 Li at 2.50 Å.", "r²SCAN": 0.35, "HSE06": 0.35, "PBEsol": 0.32}, {"member": "Mo_i(0)", "note": "The As is on or near a site of its own, 2.9 Å from the nearest part of the defect, and has 4 Ga at 2.44 to 2.51 Å and 1 Mo at 2.86 Å.", "r²SCAN": -0.08, "HSE06": -0.09, "PBEsol": -0.06}, {"member": "N_i(+1)", "note": "The As is on or near a site of its own, 1.9 Å from the nearest part of the defect, and has 1 N at 1.90 Å and 3 Ga at 2.45 to 2.64 Å.", "r²SCAN": 1.01, "HSE06": 1.03, "PBEsol": 0.91}, {"member": "N_i(-1)", "note": "The As is on or near a site of its own, 1.8 Å from the nearest part of the defect, and has 1 N at 1.84 Å and 3 Ga at 2.37 to 2.69 Å.", "r²SCAN": -0.78, "HSE06": -0.84, "PBEsol": -0.7}, {"member": "Ni_i(0)", "note": "The As is on or near a site of its own, 2.4 Å from the nearest part of the defect, and has 1 Ni at 2.39 Å and 4 Ga at 2.44 to 2.52 Å.", "r²SCAN": -0.06, "HSE06": -0.08, "PBEsol": -0.04}, {"member": "O_i(-2)", "note": "The As is on or near a site of its own, 3.0 Å from the nearest part of the defect, and has 4 Ga at 2.42 to 2.45 Å and 1 O at 2.97 Å. It was chosen for its initial-state shift.", "r²SCAN": -0.69, "HSE06": -0.7, "PBEsol": -0.64}, {"member": "O_i(0)", "note": "The As is on or near a site of its own, 1.8 Å from the nearest part of the defect, and has 1 O at 1.76 Å and 3 Ga at 2.43 to 2.45 Å.", "r²SCAN": 0.61, "HSE06": 0.59, "PBEsol": 0.52}, {"member": "Pt_i(0)", "note": "The As is on or near a site of its own, 2.5 Å from the nearest part of the defect, and has 4 Ga at 2.43 to 2.63 Å and 1 Pt at 2.51 Å.", "r²SCAN": -0.14, "HSE06": -0.15, "PBEsol": -0.13}, {"member": "Rh_i(-1)", "note": "The As is on or near a site of its own, 2.5 Å from the nearest part of the defect, and has 4 Ga at 2.40 to 2.55 Å and 1 Rh at 2.47 Å.", "r²SCAN": -0.57, "HSE06": -0.6, "PBEsol": -0.51}, {"member": "Ru_i(+2)", "note": "The As is on or near a site of its own, 2.8 Å from the nearest part of the defect, and has 4 Ga at 2.49 to 2.50 Å and 1 Ru at 2.80 Å.", "r²SCAN": 0.62, "HSE06": 0.69, "PBEsol": 0.55}, {"member": "W_i(0)", "note": "The As is on or near a site of its own, 2.9 Å from the nearest part of the defect, and has 4 Ga at 2.44 to 2.50 Å and 1 W at 2.85 Å.", "r²SCAN": -0.08, "HSE06": -0.08, "PBEsol": -0.05}], "agreement": {"margin": 0.1, "all methods": {"on_each_member's_sign": {"agree": 14, "disagree": 0, "too_close_to_tell": 3}, "on_each_pair's_order": {"agree": 117, "disagree": 0, "too_close_to_tell": 19}}, "HSE06 against r²SCAN": {"on_each_member's_sign": {"agree": 14, "disagree": 0, "too_close_to_tell": 3}, "on_each_pair's_order": {"agree": 117, "disagree": 0, "too_close_to_tell": 19}, "mean_difference": -0.00176, "mean_absolute_difference_as_percent_of_the_mean_size": 4.5, "mean_absolute_difference_in_changes_between_members_as_percent_of_their_mean_size": 4.8}, "PBEsol against r²SCAN": {"on_each_member's_sign": {"agree": 14, "disagree": 0, "too_close_to_tell": 3}, "on_each_pair's_order": {"agree": 120, "disagree": 0, "too_close_to_tell": 16}, "mean_difference": -0.00529, "mean_absolute_difference_as_percent_of_the_mean_size": 10.6, "mean_absolute_difference_in_changes_between_members_as_percent_of_their_mean_size": 10.6}}}]}